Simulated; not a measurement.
{"formula": "FrRhF6", "space_group": "R-3", "property": "relaxed structure and formation energy", "method": {"name": "r²SCAN", "program": "dft", "known_error": "On oxides and halides in our tests, it missed measured formation enthalpies by 0.07 eV per atom and volumes by 1% on average."}, "notes": ["A learned potential took the relaxation's first steps, and DFT finished it. No distortion of lower symmetry was looked for, except any that an order of spins or orbitals brings, so the crystal may be unstable against one.", "The values with spin–orbit coupling rest on a further run, with no atom moved and the spins started along c. All the others leave it out.", "The hull is built from a list of measured and predicted phases of these elements, in the same method. Most of those were relaxed by a learned potential and then loosely by DFT, which in a few left the potential's cell as it was.", "The formation energy is relative to bcc Fr (a calculated form, as the solid has never been made), fcc Rh and F₂ molecules.", "Our list of phases has no other structure of this formula, so none was compared.", "Nearly all the compounds of Fr from which the hull is built are copies of like elements' compounds, so a missing competing phase is likelier than usual.", "Francium has no stable isotope, so this crystal is radioactive.", "Its gap is called direct or indirect in the zone of the magnetic cell, which is twice as large as the crystal's primitive cell and folds its bands.", "The magnetic orders were compared without spin–orbit coupling, which is strong on Rh, and can change which is lowest.", "r²SCAN can choose the wrong magnetic order, or give one to a crystal that really has none."], "caution": "Some of these results are doubtful; see the notes after them.", "values": {"formation_energy_eV_per_atom": -2.066, "energy_above_hull_meV_per_atom": 0, "band_gap_eV": 0.4, "gap_is_direct": true, "least_direct_gap_eV": 0.4, "density_g_per_cm3": 5.0, "volume_Å3_per_atom": 18.25, "magnetic_order": "antiferromagnetic", "kind_of_order_is_decided_in_this_method": true, "net_moment_μB_per_formula_unit": 0.0, "formation_energy_with_spin_orbit_eV_per_atom": -2.068, "band_gap_with_spin_orbit_eV": 0.32, "dimensions_of_bonding": 3, "is_polar": false, "nearest_neighbours_Å": {"Rh–F": 1.87, "Fr–F": 3.17}, "neighbours": {"Fr": "12 F (6 at 3.17 and 6 at 3.34 Å) [distorted FrF₁₂ cuboctahedron]", "Rh": "6 F at 1.87 Å [RhF₆ octahedron]", "F": "1 Rh at 1.87 Å and 2 Fr at 3.17 and 3.34 Å"}, "lowest_mixture_of_other_formulas": [{"formula": "Fr2RhF6", "space_group": "Fm-3m", "share_of_atoms": 0.562, "formation_energy_eV_per_atom": -2.438, "structure_is_by_analogy": true}, {"formula": "RhF6", "space_group": "Pnma", "share_of_atoms": 0.438, "formation_energy_eV_per_atom": -1.424, "structure_is_from": "the Materials Project"}], "energy_above_that_mixture_meV_per_atom": -71}, "structure": {"cell": {"a": 7.91, "c": 8.081}, "sites": [["Fr", "3a", 0, 0, 0], ["Rh", "3b", 0, 0, 0.5], ["F", "18f", 0.0422, 0.2114, 0.6325]], "relaxed_in": "r²SCAN", "before_relaxation": {"source": "a guess, made by putting other elements into another crystal's structure, with its cell estimated from like compounds, by learned potentials and a fit to DFT's volumes", "space_group": "R-3", "cell": {"a": 7.846, "c": 7.791}, "sites": [["Fr", "3a", 0, 0, 0], ["Rh", "3b", 0, 0, 0.5], ["F", "18f", 0.0362, 0.2124, 0.6412]]}}, "notes_on_the_results": {"notes": ["The relaxed crystal is itself among the listed phases, one built by analogy with a form of KRhF₆.", "Spin–orbit coupling changes the gap by at most a third, and on average narrows the direct gaps by under a third of the least one, so the bands are taken not to be inverted by it.", "Without a U, the gap in r²SCAN of a compound with moments on an open d shell can be several times too narrow."]}, "run_times": {"relaxation_and_ground_state": ["The learned potential PET-MAD, first guess at the structure, which DFT may not use (8 atoms): 12 s on 4 vCPUs (AMD EPYC).", "r²SCAN single point, 6 runs: from 6 s (8 atoms, 128 k-points, light settings) to 17 s (8 atoms, 275 k-points, spin-polarised) on 4 vCPUs, summing to 69 s.", "r²SCAN single point, 5 runs (spin-polarised): from 11 s (16 atoms, 64 k-points, light settings) to 23 s (8 atoms, 432 k-points) on 16 vCPUs (Intel Xeon), summing to 72 s.", "r²SCAN relaxation (8 atoms, 162 k-points, spin-polarised, 9 steps): 76 s on 16 vCPUs (Intel Xeon).", "r²SCAN single point with band energies, 2 runs (16 atoms, 162 k-points, spin-polarised): 20 s (bands at 91 k-points) and 20 s (bands at 40 k-points) on 16 vCPUs.", "r²SCAN single point with band energies (16 atoms, 50 k-points, bands at 9 k-points, spin-polarised): 13 s on 4 vCPUs (AMD EPYC).", "r²SCAN+SOC single point with band energies, 2 runs (16 atoms, 50 k-points): 57 s (bands at 9 k-points) and 6.1 min (with a search for the band edges over many further k-points) on 16 vCPUs (Intel Xeon).", "Together these used 2.8 vCPU-hours."]}}